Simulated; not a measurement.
{"formula": "CsRb2HgH5", "space_group": "I4/mcm", "property": "band gap", "method": {"name": "HSE06, without phonons or spin–orbit coupling, but for the values that name the coupling", "program": "dft", "known_error": "In our tests on 150 semiconductors to which it gave 1 to 4 eV, HSE06 missed the measured gap by 0.3 eV on average, and was up to about 1 eV too narrow in ionic ones."}, "notes": ["HSE06's band edges were sought on its k-mesh, at points where the ground state's bands lie at or near their edges, and where its own levels pointed to a narrower gap. So a place that symmetry doesn't fix is usually taken from those bands, and is only rough.", "The change that spin–orbit coupling makes to the gap is from HSE06 made self-consistent with it.", "Coordinates of k are in the reciprocal axes of the conventional cell."], "values": {"band_gap_eV": 3.84, "gap_type": "indirect", "valence_top_at": "Γ", "conduction_bottom_at": "near k = (0.29, 0, 0)", "least_direct_gap_eV": 3.92, "least_direct_gap_at": "Γ", "band_gap_with_spin_orbit_eV": 3.84, "gap_type_with_spin_orbit": "direct, or nearly so", "least_direct_gap_with_spin_orbit_eV": 3.84}, "structure": {"cell": {"a": 8.109, "c": 12.242}, "sites": [["Cs", "4a", 0, 0, 0.25], ["Rb", "8h", 0.1803, 0.6803, 0], ["Hg", "4b", 0, 0.5, 0.25], ["H", "4c", 0, 0, 0], ["H", "16l", 0.1249, 0.6249, 0.3395]], "relaxed_in": "r²SCAN", "starting_structure": "a calculated one from the Alexandria database"}, "ground_state": {"method": "r²SCAN", "program": "dft", "energy_above_hull_meV_per_atom": 0, "band_gap_eV": 3.27, "band_gap_with_spin_orbit_eV": 3.27, "magnetic_order": "none"}, "notes_on_the_results": {"notes": ["At their nearest, the two edges' k-points lie 0.23 Å⁻¹ apart."]}, "run_times": {"this_property": ["HSE06 single point with band energies, 2 runs (18 atoms): 7 s (2×2×2 k-mesh, bands at 1 k-point) and 8 s (16 k-points, bands at 2 k-points) on 16 vCPUs.", "HSE06+SOC single point with band energies (18 atoms, 2×2×2 k-mesh, bands at 1 k-point): 28 s on 16 vCPUs (Intel Xeon).", "Together these used 11 vCPU-minutes."]}}